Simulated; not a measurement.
{"formula": "HgO", "space_group": "P3_221", "property": "electric field gradients and quadrupole couplings", "method": {"name": "r²SCAN+rVV10", "program": "dft", "known_error": "These runs use's own PAW data, which differ from the ground state's."}, "notes": ["The gradients are for atoms at rest. Vzz is the tensor's principal value of largest size. A coupling is the size of eQVzz/h, for the isotope's tabulated quadrupole moment Q (Stone, IAEA, INDC(NDS)-0833, 2021).", "Spin–orbit coupling is left out, which can move the gradients at and beside Hg. In our tests it moved some heavy elements' by next to nothing, and Bi's in Bi₂Se₃ by over half.", "We haven't compared a gradient at Hg with measurement, so the known error doesn't cover it.", "The remaining notes are on the crystal's structure and ground state.", "The gap in r²SCAN+rVV10 is typically 20 to 30% too narrow, by our tests."], "values": {"sites": {"Hg": {"Vzz_1e21_V_per_m2": -57.8, "asymmetry": 0.16, "Vzz_axis": "towards a neighbouring O", "isotope": "201Hg", "quadrupole_coupling_size_MHz": 541, "highest_NQR_line_MHz": 272}, "O": {"Vzz_1e21_V_per_m2": -11.7, "asymmetry": 0.44, "isotope": "17O", "quadrupole_coupling_size_MHz": 7.25, "highest_NQR_line_MHz": 2.1}}}, "structure": {"cell": {"a": 3.567, "c": 8.732}, "sites": [["Hg", "3a", 0.2426, 0, "2/3"], ["O", "3b", 0.537, 0, "1/6"]], "relaxed_in": "r²SCAN+rVV10", "starting_structure": "a calculated one from the Materials Project"}, "ground_state": {"method": "r²SCAN+rVV10", "program": "dft", "energy_above_hull_meV_per_atom": 0, "magnetic_order": "none"}, "run_times": {"this_property": ["r²SCAN+rVV10 single point with electric field gradients (6 atoms, 540 k-points): 16 s on 4 vCPUs (Intel Xeon)."]}}